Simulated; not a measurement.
{"formula": "TiMoGa", "space_group": "I4/mmm", "property": "optical response and colour of a metal", "method": {"name": "r²SCAN", "program": "dft", "known_error": "In our tests on 21 metals, its reflectance near 633 nm missed the measured one by 4 percentage points in the median, but by 19 to 28 in copper, TiN and AuAl₂, and in an earlier test by 38 in VN."}, "notes": ["The spectrum is that of independent particles, without local fields or spin–orbit coupling. The free electrons' damping isn't calculated, but taken as 0.1 eV. The transitions between bands are smeared by 0.1 eV, and their lifetimes, which would smooth peaks and dips, are left out.", "A reflectance is a flat surface's at normal incidence, and the colour is that of its mirror reflection in daylight. They and ε are means over polarisations. The film is free-standing and has that mean ε, and the sunlight is AM1.5G. The sphere is far smaller than the wavelength, and a value for a range is a mean over photon energy. The dip is the lowest clear local minimum from 390 to 750 nm, and its place is only rough.", "The lowest plasmon is taken as the first energy at which ε₁ rises through zero with an ε₂ under 2, or under 5 if that zero is sharp. The strongest peak of energy loss can lie far higher. Over 8 eV ε₁ often grazes zero, so the plasmon can be many eV wide, and another zero could have counted. Its energy hasn't been tested against measurement."], "structure": {"cell": {"a": 3.699, "c": 14.096}, "sites": [["Ti", "4e", 0, 0, 0.1716], ["Mo", "4c", 0, 0.5, 0], ["Ga", "4e", 0, 0, 0.3582]], "relaxed_in": "r²SCAN", "starting_structure": "a calculated one from the Alexandria database"}, "values": {"unscreened_plasma_energy_of_free_electrons_eV": 4.72, "least_unscreened_plasma_energy_over_polarisations_eV": 4.17, "polarisation_of_plasmon_and_onset": "across c", "lowest_plasmon_eV": 18.05, "interband_onset_eV": null, "reflectance_percent": {"450 nm": 52, "550 nm": 58, "633 nm": 58, "650 nm": 58}, "permittivity_at_633_nm": {"ε1": -0.87, "ε2": 26}, "dip_in_reflectance": {"wavelength_nm": 400, "reflectance_percent": 51}, "interband_ε2": {"0.5 eV": 61, "0.75 eV": 42, "1 eV": 38, "1.25 eV": 36, "1.5 eV": 35, "2 eV": 26, "3 eV": 17, "5 eV": 9.7}, "plasmonic_quality_−ε1/ε2_at_633_nm": 0.03, "colour_CIELAB": {"L*": 80, "a*": 1, "b*": 5, "C*": 5}, "sunlight_absorbed_by_an_opaque_piece_percent": 39, "daylight_through_a_10_nm_film_percent": 20, "width_of_hyperbolic_range_eV": 0.0, "absorption_of_a_small_sphere_in_water_um2_per_um3": {"400 to 700 nm": 13, "700 to 1350 nm": 4.1}, "mean_interband_ε2_from_800_to_2500_nm": 41}, "ground_state": {"method": "r²SCAN", "program": "dft", "energy_above_hull_meV_per_atom": 79, "magnetic_order": "none"}, "notes_on_the_results": {"notes": ["The free electrons' plasma energy is 4.72 eV (5.0 across c and 4.2 along c). The plasmon is given for light polarised across c, where the crystal conducts best. That polarisation's ε₁ first rises through zero at 0.98 eV, but with an ε₂ of 42 that is too damped to count as a plasmon. The lowest zero that is sharp, or has little loss, is the plasmon at 18.05 eV.", "Up to 8 eV, the mean ε₂ of the transitions between bands has a local peak of 61 at 0.5 eV. For light polarised across c, the ε₂ of the transitions between bands is already over 1 at 0.3 eV, the lowest energy that is looked at, so no onset is given. A clear window, in which it stays under 1 just above the plasmon, is looked for only where the plasmon lies under 5 eV.", "At 633 nm, depending on the polarisation, it reflects 61% across c and 51% along c, a contrast of 10 points.", "The absorption of a small sphere of it in water has no strong, clear peak between 0.5 and 5 eV, but rises to 48 μm² per μm³ by 5 eV. The sphere's plasmon needs ε₁ near −3.5 and a small ε₂.", "From 4.55 eV to 5.17 eV, ε₁ is negative for one polarisation and positive for another, and that is the widest of several such stretches. But to count as hyperbolic it has to be larger in size than ε₂ in both, and no such range is 0.05 eV wide. Within that stretch it comes nearest at 4.96 eV, where ε is −5.4 + 10i across c and 2.4 + 8.7i along c.", "The remaining notes are on the crystal's structure and ground state.", "Another structure of this formula, one from our own calculations in space group P6_3/mmc, lies 66 meV per atom below the crystal."]}, "run_times": {"this_property": ["r²SCAN single point with independent-particle optics (6 atoms, 576 k-points, 90 bands, k·p interpolation between the k-points): 64 s on 4 vCPUs (AMD EPYC)."]}}